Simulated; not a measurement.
{"formula": "Bi4Si3O12", "space_group": "I-43d", "property": "dielectric response", "method": {"name": "r²SCAN perturbation theory, at 0 K", "program": "dft", "known_error": "In our tests of r²SCAN on salts of Pb or Bi, without spin–orbit coupling, the static permittivity was typically 17% from the measured one and up to 68% (12 crystals), and no electronic permittivity under 10 was compared with a measurement."}, "notes": ["The indices and the reflectance, at normal incidence, hold well below the gap and above the vibrations, and the polarisability is by Clausius and Mossotti's relation.", "Tensors have x along a and y in the plane of a and b, and a Born tensor is that of the atom at its site's listed position, with a row for each direction of the field.", "The listed frequencies are harmonic, at Γ and transverse, with each degenerate set given once. Stability away from Γ wasn't calculated.", "The static permittivity is for a cell that keeps its shape, so it leaves out any part from a piezoelectric strain.", "The remaining notes are on the crystal's structure and ground state.", "With spin–orbit coupling a gap in r²SCAN is usually too narrow, so it needn't be nearer the real one than the gap without."], "caution": "The crystal's structure or ground state is in some doubt; see the notes after the results.", "values": {"static_permittivity": 15.6, "electronic_permittivity": 3.93, "ionic_permittivity": 11.6, "refractive_index": 1.98, "principal_refractive_indices": [1.982, 1.982, 1.982], "birefringence": 0.0, "reflectance_below_the_gap": 0.108, "electronic_polarisability_Å3_per_formula_unit": 32.3, "static_permittivity_tensor": [[15.6, 0, 0], [0, 15.6, 0], [0, 0, 15.6]], "electronic_permittivity_tensor": [[3.93, 0, 0], [0, 3.93, 0], [0, 0, 3.93]], "born_charges_e": [{"site": "Bi", "mean": 4.26, "tensor": [[4.26, -0.45, -0.25], [-0.25, 4.26, -0.45], [-0.45, -0.25, 4.26]]}, {"site": "Si", "mean": 3.66, "tensor": [[3.26, 0, 0], [0, 3.85, -0.17], [0, 0.17, 3.85]]}, {"site": "O", "mean": -2.33, "tensor": [[-3.03, 0.67, -0.44], [0.1, -2.58, 0.35], [-0.54, 0.59, -1.39]]}], "infrared_active_frequencies_cm-1": [66, 107, 152, 170, 206, 275, 313, 355, 477, 501, 531, 872, 886, 942], "permittivity_that_each_adds": [1.06, 0.12, 0.26, 7.04, 0.88, 0.18, 0.09, 0.59, 0.34, 0.0, 0.16, 0.37, 0.54, 0.01], "other_optical_frequencies_cm-1": [54, 82, 91, 96, 100, 107, 128, 134, 150, 168, 197, 200, 237, 263, 305, 309, 327, 332, 391, 420, 433, 480, 488, 508, 547, 876, 884, 885, 887, 897, 932, 984], "highest_polar_longitudinal_frequency_cm-1": 994}, "measured": ["The measured static permittivity is 13.7, at room temperature, by dielectric measurements at varied frequency, on a single crystal (Sirdeshmukh and Reddy, Bulletin of Materials Science, 1980).", "The measured refractive index is 2.05, for visible light (assessed by Fleischer et al., U.S. Geological Survey Bulletin 1627, 1984).", "A static permittivity can change greatly with temperature where a phonon is soft.", "An index that is measured with visible or near-infrared light lies above its long-wavelength limit, and the more so the nearer the light is to the gap.", "Measured: refractive index 2.05 (eulytine, at 589 nm).", "Measured: refractive index 2.029 (at 589 nm).", "Measured: static permittivity 13.3 (ceramic, at 15 GHz, sintered tape).", "Measured: static permittivity 13.7 (single crystal, dielectric measurement versus frequency).", "Measured: static permittivity 13.7 (eulytite, single crystal, 298 K)."], "structure": {"cell": {"a": 10.311}, "sites": [["Bi", "16c", 0.0839, 0.0839, 0.0839], ["Si", "12a", 0.375, 0, 0.25], ["O", "48e", 0.038, 0.1179, 0.6903]], "relaxed_in": "r²SCAN", "starting_structure": "a measured one from the Crystallography Open Database"}, "ground_state": {"method": "r²SCAN", "program": "dft", "energy_above_hull_meV_per_atom": 0, "magnetic_order": "none"}, "notes_on_the_results": {"notes": ["Of the 11.6 that the ions add to the mean permittivity, 7.04 comes from the vibration at 170 cm⁻¹ (kinetic energy 66% O, 18% Bi and 16% Si) and 1.06 from that at 66 cm⁻¹ (90% Bi). The polar vibrations' mean frequency, weighted by what each adds and taken over inverse squares, is 147 cm⁻¹.", "The lowest optical vibration's kinetic energy is 86% Bi and 13% O, and the highest one's 61% O and 39% Si.", "The remaining notes are on the crystal's structure and ground state.", "The ground state's band edges weren't searched for again with spin–orbit coupling, so its gap with that may be too wide.", "Without spin–orbit coupling, a wide gap in r²SCAN of an oxide of Bi is typically within about 10% of the measured edge of absorption."]}, "run_times": {"this_property": ["r²SCAN DFPT Γ-point phonons, permittivity and Born charges with their ground state (38 atoms, 3×3×3 k-mesh): 90 s on one H100 GPU."]}}